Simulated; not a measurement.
{"formula": "CaLa6Te8", "space_group": "Fm-3m", "property": "band gap", "method": {"name": "HSE06, without phonons or spin–orbit coupling, but for the values that name the coupling", "program": "dft", "known_error": "In our tests HSE06 closed several narrow gaps, of up to 0.3 eV, and an optical one of 0.75 eV. A zero can also be false where the real crystal has a lower symmetry."}, "notes": ["The calculation keeps the crystal's symmetry, so it could miss a gap that needs orbitals or charges to order, or atoms to pair."], "structure": {"cell": {"a": 12.878}, "sites": [["Ca", "4a", 0, 0, 0], ["La", "24d", 0, 0.25, 0.25], ["Te", "8c", 0.25, 0.25, 0.25], ["Te", "24e", 0.2492, 0, 0]], "relaxed_in": "r²SCAN+rVV10", "starting_structure": "a calculated one from the Alexandria database"}, "values": {"band_gap_eV": 0.0, "band_gap_with_spin_orbit_eV": 0.0}, "ground_state": {"method": "r²SCAN+rVV10", "program": "dft", "energy_above_hull_meV_per_atom": 11, "band_gap_eV": 0.0, "band_gap_with_spin_orbit_eV": 0.0, "magnetic_order": "none"}, "notes_on_the_results": {"notes": ["When HSE06 is made self-consistent with spin–orbit coupling, there is still no gap."]}, "run_times": {"this_property": ["HSE06 single point with band energies (15 atoms, 3×3×3 k-mesh, bands at 4 k-points): 36 s on 16 vCPUs (AMD EPYC).", "r²SCAN+SOC single point with band energies (15 atoms, 4×4×4 k-mesh, with a search for the band edges over many further k-points): 63 s on 16 vCPUs (AMD EPYC).", "HSE06+SOC single point with band energies (15 atoms, 3×3×3 k-mesh, bands at 2 k-points): 8.7 min on 8 vCPUs (AMD EPYC).", "r²SCAN single point, 2 runs (15 atoms): 8 s (16 k-points) and 23 s (6×6×6 k-mesh) on 4 vCPUs (AMD EPYC).", "r²SCAN single point with band energies (15 atoms, 5×5×5 k-mesh, bands at 32 k-points): 13 s on 16 vCPUs (AMD EPYC).", "Together these used 1.7 vCPU-hours."]}}